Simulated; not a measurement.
{"formula": "Ca2Sb2S5", "space_group": "P2_1/c", "property": "Seebeck coefficient against doping and temperature", "of": {"carriers": "holes"}, "method": {"name": "Boltzmann equation at a constant relaxation time, on r²SCAN's bands with spin–orbit coupling and without rVV10", "program": "The DFT code and BoltzTraP2 26.3.1", "known_error": "In our only tests with gaps over 1 eV in r²SCAN, on three oxides and TiCoSb, whose gaps reach 2.2 eV, it fell short of all 14 measured coefficients, typically by a third. Our checks add no k-points between the lines that a note describes, so a value can occasionally be off by several times what they show, above all where many bands cross near an edge, as in a supercell."}, "notes": ["Each mass is that of one parabolic band with as many holes and the same conductivity or Seebeck coefficient.", "While one sign of carrier conducts, the coefficient depends on how the relaxation time changes with energy, and not on its length. The second set of values has scattering in proportion to the density of states, which in doped crystals missed measurements by more, nearly always falling short, and sometimes had the wrong sign.", "The highest power factor is sought among the dopings of 10¹⁷ to 10²¹ per cm³ that give the coefficient the carriers' own sign, and leave the Fermi level within 0.5 eV of the gap.", "Doping only moves the Fermi level in the static crystal's bands, which is crude at 10²¹ per cm³. Phonon drag and polarons are left out, and whether the crystal can be so doped or so heated isn't calculated.", "The remaining notes are on the crystal's structure and ground state.", "The gap in r²SCAN+rVV10 is typically 20 to 30% too narrow, by our tests."], "caution": "Some of these results are doubtful; see the notes after them.", "values": {"net_doping_per_cm3": [1e+18, 1e+19, 1e+20, 1e+21], "seebeck_coefficient_microvolt_per_K": {"300 K": [499, 301, 114, 36], "600 K": [582, 385, 196, 66], "900 K": [641, 443, 250, 91]}, "seebeck_coefficient_with_scattering_by_density_of_states_microvolt_per_K": {"300 K": [480, 281, 83, 13], "600 K": [534, 336, 138, 13], "900 K": [579, 381, 184, 29]}, "seebeck_coefficient_by_axis_microvolt_per_K": {"best conducting": {"300 K": [503, 305, 120, 43], "600 K": [594, 396, 208, 71], "900 K": [652, 454, 261, 92]}, "second": {"300 K": [491, 292, 99, -20], "600 K": [552, 354, 158, 21], "900 K": [602, 404, 209, 75]}, "third": {"300 K": [null, null, 206, 103], "600 K": [749, 552, 359, 133], "900 K": [783, 585, 383, 164]}}, "conductivity_over_relaxation_time_1e18_per_ohm_m_s": {"300 K": [0.06, 0.59, 5.5, 28], "600 K": [0.048, 0.48, 4.4, 26], "900 K": [0.037, 0.37, 3.5, 23]}, "conductivity_over_relaxation_time_by_axis_1e18_per_ohm_m_s": {"best conducting": {"300 K": [0.12, 1.2, 11, 72], "600 K": [0.1, 1.0, 9.7, 66], "900 K": [0.085, 0.84, 8.1, 59]}, "second": {"300 K": [0.058, 0.58, 5.1, 9.8], "600 K": [0.041, 0.4, 3.5, 9.9], "900 K": [0.027, 0.27, 2.4, 10]}, "third": {"300 K": [null, null, 0.022, 1.1], "600 K": [0.00041, 0.0042, 0.05, 1.1], "900 K": [0.00068, 0.0068, 0.074, 1.1]}}, "undoped_seebeck_coefficient_microvolt_per_K": {"900 K": -277}, "undoped_seebeck_coefficient_with_scattering_by_density_of_states_microvolt_per_K": {"900 K": -304}, "undoped_seebeck_coefficient_by_axis_microvolt_per_K": {"best conducting": {"900 K": -822}, "second": {"900 K": 841}, "third": {"900 K": null}}, "undoped_conductivity_over_relaxation_time_1e18_per_ohm_m_s": {"900 K": 0.00035}, "undoped_conductivity_over_relaxation_time_by_axis_1e18_per_ohm_m_s": {"best conducting": {"900 K": 0.00071}, "second": {"900 K": 0.00034}, "third": {"900 K": 3.1e-06}}, "undoped_carriers_of_each_sign_per_cm3": {"900 K": 3500000000000000.0}, "fermi_level_below_the_valence_band_top_eV": {"300 K": [-0.1, -0.04, 0.05, 0.24], "600 K": [-0.24, -0.12, 0.01, 0.23], "900 K": [-0.42, -0.24, -0.05, 0.2]}, "conductivity_mass_in_electron_masses": {"300 K": [0.47, 0.48, 0.51, 1.0], "600 K": [0.59, 0.59, 0.64, 1.1], "900 K": [0.75, 0.76, 0.8, 1.2]}, "seebeck_mass_in_electron_masses": {"300 K": [1.0, 1.0, 0.91, 1.2], "600 K": [1.0, 0.99, 1.0, 1.1], "900 K": [1.0, 1.0, 1.1, 1.1]}, "highest_power_factor_over_relaxation_time_1e10_W_per_m_K2_s": {"300 K": 7.9, "600 K": 18, "900 K": 26}, "doping_at_that_power_factor_per_cm3": {"300 K": 5e+19, "600 K": 2e+20, "900 K": 3e+20}, "seebeck_coefficient_at_that_power_factor_microvolt_per_K": {"300 K": 169, "600 K": 155, "900 K": 167}, "gap_of_these_bands_eV": 1.72}, "structure": {"cell": {"a": 15.04, "b": 5.689, "c": 11.33, "beta": 111.17}, "sites": [["Ca", "4e", 0.1059, 0.2211, 0.3068], ["Ca", "4e", 0.3342, 0.231, 0.1672], ["Sb", "4e", 0.124, 0.7421, 0.5721], ["Sb", "4e", 0.3846, 0.6596, 0.9467], ["S", "4e", 0.0976, 0.7225, 0.2754], ["S", "4e", 0.1209, 0.191, 0.0633], ["S", "4e", 0.2983, 0.7309, 0.1581], ["S", "4e", 0.3044, 0.2206, 0.4033], ["S", "4e", 0.4998, 0.0111, 0.6534]], "relaxed_in": "r²SCAN+rVV10", "starting_structure": "a measured one from the Crystallography Open Database"}, "ground_state": {"method": "r²SCAN+rVV10", "program": "dft", "energy_above_hull_meV_per_atom": 1, "magnetic_order": "none"}, "notes_on_the_results": {"notes": ["The bands have a gap of 1.72 eV, against a gap of 1.77 eV without spin–orbit coupling.", "The sums count the calculated bands' states within 1.2 eV of the band edges, with BoltzTraP2's limit on the Fermi function's argument (fd._FD_XMAX) set to 60. For the second set, our script finds the mean squared velocity at each energy in bins of 0.005 meV, on up to eight randomly shifted k-meshes.", "BoltzTraP2 interpolated the bands from 817 k-points that symmetry leaves distinct, and misses further points near the edges by about 1 meV. The crystal's lattice planes lie up to 14.0 Å apart, so each k-point near a band edge was put on a line of 16 across the zone, at right angles to those planes. As a check, the sums were repeated with lines of half as many, and with a Fourier series that is smoother from one line to the next, each time with other random shifts. That changes the given tables of Seebeck coefficients and conductivities by 3% or less, with a coefficient's size taken as at least 86 μV/K and at most 500. Any that it changes by over 5%, or doesn't give, is null, as is an axis's coefficient wherever its conductivity is. So is any mass or power factor that rests on one, or itself changes by over 10%, or whose best doping isn't settled.", "The undoped values hang on the gap, and the coefficient above all on the assumption that electrons and holes have the same relaxation time. At 900 K they hold only for a perfect crystal, since a real one's defects can outnumber so few carriers. At 300 and 600 K so few carriers cross the gap that they aren't given.", "The values without an axis are for grains of all orientations side by side. In so low a symmetry the axes are the conductivity's principal ones, which are found anew at each doping and temperature. It can conduct under 5% as well along the third as it does at best, so the coefficient there is of little use."]}, "run_times": {"this_property": ["r²SCAN single point (36 atoms, 12 k-points): 28 s on 4 vCPUs (AMD EPYC).", "r²SCAN single point (36 atoms, 48 k-points): 23 s on 16 vCPUs (AMD EPYC).", "r²SCAN single point with band energies, 6 runs (36 atoms, 12 k-points): from 13 s (bands at 10 k-points) to 52 s (bands at 60 k-points) on 16 vCPUs (AMD EPYC), summing to 2.6 min.", "r²SCAN+SOC single point with band energies, 3 runs (36 atoms, 12 k-points): from 52 s (bands at 18 k-points) to 2.5 min (bands at 72 k-points) on 16 vCPUs (AMD EPYC), summing to 5.6 min.", "r²SCAN+SOC single point with band energies, 2 runs (36 atoms, 12 k-points): 10 s (bands at 107 k-points) and 10 s (bands at 101 k-points) on one H100 GPU.", "r²SCAN+SOC single point with band energies, 4 runs (36 atoms, 12 k-points): from 3.6 min (bands at 121 k-points) to 22 min (bands at 122 k-points) on 16 vCPUs (Intel Xeon), summing to 47 min.", "BoltzTraP2, band interpolation and Boltzmann transport, 3 runs (36 atoms, 21 bands): from 21 s to 30 s (both of those: 817 irreducible k-points) on 4 vCPUs (AMD EPYC), summing to 76 s.", "Together these used 15 vCPU-hours and 20 s of an H100."]}}